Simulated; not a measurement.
{"formula": "Y2Ir5P2", "space_group": "P4/mmm", "property": "relaxed structure and formation energy", "method": {"name": "r²SCAN", "program": "our DFT code", "known_error": "On compounds other than oxides and halides in our tests, it missed measured formation enthalpies by 0.06 eV per atom and volumes by 1.6% on average. Its competing phases and elements may have used any of our builds. Put on one zero, their energies agreed within 0.13 meV per atom in nine of ten, but about one magnetic run in fifty ended in another state."}, "notes": ["A learned potential took the relaxation's first steps, and DFT finished it. No distortion of lower symmetry was looked for, except any that an order of spins or orbitals brings, so the crystal may be unstable against one.", "The values with spin–orbit coupling rest on a further run, with no atom moved. All the others leave it out. In our tests on six compounds, our DFT code and VASP differed by 0.01 eV per atom on average in the coupling's effect on the formation energy.", "The hull is built from a list of measured and predicted phases of these elements, in the same method. Most of those were relaxed by a learned potential and then loosely by DFT, which in a few left the potential's cell as it was.", "In our tests the cohesive energies of 22 transition metals missed by 0.4 eV per atom on average, and a compound carries its elements' errors in proportion.", "The states at the Fermi level are averaged over about 0.1 eV.", "A label such as Y1 counts that element's sites, in the structure's order.", "The formation energy is relative to hcp Y (ferromagnetic in r²SCAN, unlike the real metal; the moments lower that metal by about 40 meV per Y atom), fcc Ir and black P (measured enthalpies usually start from red P or else from white P, which lies higher).", "Our list of phases has no other structure of this formula, so none was compared."], "structure": {"cell": {"a": 4.081, "c": 8.71}, "sites": [["Y", "1a", 0, 0, 0], ["Y", "1b", 0, 0, 0.5], ["Ir", "1c", 0.5, 0.5, 0], ["Ir", "4i", 0, 0.5, 0.2398], ["P", "2h", 0.5, 0.5, 0.3641]], "relaxed_in": "r²SCAN", "before_relaxation": {"source": "a calculated one from the Alexandria database", "space_group": "P4/mmm", "cell": {"a": 4.112, "c": 8.753}, "sites": [["Y", "1a", 0, 0, 0], ["Y", "1b", 0, 0, 0.5], ["Ir", "1c", 0.5, 0.5, 0], ["Ir", "4i", 0, 0.5, 0.2399], ["P", "2h", 0.5, 0.5, 0.3652]]}}, "values": {"formation_energy_eV_per_atom": -0.967, "energy_above_hull_meV_per_atom": 11, "cohesive_energy_eV_per_atom": 6.59, "band_gap_eV": 0.0, "states_at_fermi_level_per_eV_per_atom": 0.3, "unenhanced_sommerfeld_coefficient_mJ_per_K2_per_mol_of_atoms": 0.7, "density_g_per_cm3": 13.75, "volume_Å3_per_atom": 16.12, "magnetic_order": "none", "formation_energy_with_spin_orbit_eV_per_atom": -0.942, "band_gap_with_spin_orbit_eV": 0.0, "states_at_fermi_level_with_spin_orbit_per_eV_per_atom": 0.31, "dimensions_of_bonding": 3, "is_polar": false, "nearest_neighbours_Å": {"Ir–P": 2.31, "Y–Ir": 2.89}, "neighbours": {"Y1": "12 Ir (4 at 2.89 and 8 at 2.92 Å) [cuboctahedron]", "Y2": "8 Ir at 3.05 Å and 8 P at 3.12 Å", "Ir1": "4 Y at 2.89 Å and 8 Ir at 2.92 Å", "Ir2": "2 P at 2.31 Å (124° apart), 6 Ir (4 at 2.89 and 2 at 2.92 Å) and 4 Y (2 at 2.92 and 2 at 3.05 Å)", "P": "4 Ir at 2.31 Å, 1 P at 2.37 Å and 4 Y at 3.12 Å"}, "lowest_mixture_of_other_formulas": [{"formula": "YIr3P", "space_group": "I4mm", "share_of_atoms": 0.556, "formation_energy_eV_per_atom": -0.882, "structure_is_from": "Alexandria"}, {"formula": "YIr2P", "space_group": "I4_1/amd", "share_of_atoms": 0.444, "formation_energy_eV_per_atom": -1.098, "structure_is_by_analogy": true}], "energy_above_that_mixture_meV_per_atom": 11}, "notes_on_the_results": {"notes": ["Through its 8 P, Y2 shares faces with 4 Y, and edges with 4 Y. That count leaves out Ir.", "The relaxed crystal is itself among the listed phases, one from Alexandria.", "No lower state came from starting with parallel or opposed spins."]}, "run_times": {"relaxation_and_ground_state": ["The learned potential PET-MAD, first guess at the structure, which DFT may not use (9 atoms): 14 s on 4 vCPUs (AMD EPYC).", "Our DFT code, r²SCAN single point, 10 runs: from 5 s (9 atoms, 216 k-points, light settings) to 27 s (18 atoms, 108 k-points, spin-polarised, light settings) on 4 vCPUs (AMD EPYC), summing to 2.4 min.", "Our DFT code, r²SCAN single point (18 atoms, 128 k-points, spin-polarised, light settings): 15 s on 16 vCPUs (AMD EPYC).", "Our DFT code, r²SCAN relaxation (9 atoms, 294 k-points, 5 steps): 12 s on 4 vCPUs (AMD EPYC).", "Our DFT code, r²SCAN relaxation (9 atoms, 576 k-points, 4 steps): 10 s on 16 vCPUs (AMD EPYC).", "Our DFT code, r²SCAN single point with band energies (9 atoms, 294 k-points, bands at 160 k-points): 6 s on 16 vCPUs (AMD EPYC).", "Our DFT code, r²SCAN single point with density of states (9 atoms, 128 k-points, 1,024-point k-mesh for the density of states): 16 s on 4 vCPUs (AMD EPYC).", "Our DFT code, r²SCAN+SOC single point with density of states (9 atoms, 128 k-points, 1,024-point k-mesh for the density of states): 15 s on 16 vCPUs (AMD EPYC).", "Together these used 25 vCPU-minutes."]}}